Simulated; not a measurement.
{"formula": "ScZrAg4", "space_group": "P4/mmm", "property": "magnetic ground state among collinear orders", "method": {"name": "r²SCAN", "program": "dft", "known_error": "On metals with no moment on V to Ni or in an f shell in our tests, it told rightly whether a magnet has a net moment or is an antiferromagnet in 4 of 7, gave moments to 7 of 18 that have no magnetic order, and made weak magnets' moments several times too large. Its competing phases and elements may have used any of our builds. Put on one zero, their energies agreed within 0.13 meV per atom in nine of ten, but about one magnetic run in fifty ended in another state."}, "notes": ["The moments are spins alone, and a site's is that within a sphere whose radius is about 0.4 of its atom's shortest bond.", "r²SCAN can give a metal moments that are too large, or that the real one lacks, and can choose the wrong order."], "caution": "Some of these results are doubtful; see the notes after them.", "structure": {"cell": {"a": 3.539, "c": 8.961}, "sites": [["Sc", "1a", 0, 0, 0], ["Zr", "1d", 0.5, 0.5, 0.5], ["Ag", "2g", 0, 0, 0.3269], ["Ag", "2h", 0.5, 0.5, 0.1662]], "relaxed_in": "r²SCAN", "starting_structure": "a calculated one from the Open Quantum Materials Database"}, "values": {"magnetic_order": "antiferromagnetic", "kind_of_order_is_decided_in_this_method": false, "net_moment_μB_per_formula_unit": 0.0, "site_moments_μB": {"Zr": [0.31, -0.31]}, "list_of_orders": [{"order": "the ground state's order (spins opposed in none of the Zr–Zr pairs at 3.54 Å and all at 8.98 Å)", "energy_meV_per_magnetic_atom": -4.7}, {"order": "parallel spins", "energy_meV_per_magnetic_atom": 0}, {"order": "spins opposed in half of the Zr–Zr pairs at 3.54 Å and none at 8.98 Å", "energy_meV_per_magnetic_atom": 33}, {"order": "spins opposed in half of the Zr–Zr pairs at 3.54 Å and all at 8.98 Å", "energy_meV_per_magnetic_atom": 34}]}, "ground_state": {"method": "r²SCAN", "program": "dft", "energy_above_hull_meV_per_atom": 16}, "notes_on_the_results": {"notes": ["By their coarse meshes of k-points, the list's energies can be several meV off.", "The magnetic order is undecided, since the lowest states are too close to rank with confidence. One of them has a net moment of 0.5 μB per formula unit, and the values are for another. Spins are parallel out to 7.91 Å, and opposed in all of the Zr–Zr pairs at 8.96 Å and in all at 9.63 Å. The spins form alternating (001) layers, 9.0 Å apart.", "This is the lowest state found from eight collinear starts. The list's distances and energies, per Zr, are from rougher runs with fewer k-points, on the structure relaxed from parallel spins. With the two compared states relaxed and with the full k-points, this state lies 3.2 meV per Zr below parallel spins. The list leaves out the state without moments, which lies at +44."]}}